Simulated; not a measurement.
{"formula": "Cr2Co5Ir", "space_group": "Amm2", "property": "Mössbauer parameters", "of": {"nucleus": "193Ir"}, "method": {"name": "r²SCAN", "program": "dft", "known_error": "These runs use the DFT code's usual PAW data, as the ground state did."}, "notes": ["The hyperfine field rests on the calculated magnetic order, leaves out its orbital and dipolar parts, which can be as large, and isn't given as a value. It has hardly been tested at this nucleus, and may be several times off.", "Spin–orbit coupling is left out, which can move the gradients at and beside Ir. In our tests it moved some heavy elements' by next to nothing, and Bi's in Bi₂Se₃ by over half.", "The gradients are those of the magnetic state, whose order, uneven filling of the orbitals or slight distortion can give a site a gradient or an asymmetry that the structure's symmetry forbids.", "The remaining notes are on the crystal's structure and ground state.", "r²SCAN puts the magnetic metals Cr, Fe and Co too low in energy beside many of their compounds, so one that has been made can seem unstable, most of all where that element is among its competing phases.", "r²SCAN can give a metal moments that are too large, or that the real one lacks, and can choose the wrong order."], "values": {"sites": {"Ir": {"isomer_shift_mm_per_s": 1.71, "quadrupole_splitting_mm_per_s": 1.81, "Vzz_1e21_V_per_m2": 11.7, "asymmetry": 0.11, "Vzz_axis": "along b (towards a neighbouring Cr)", "contact_hyperfine_field_T": null}}}, "structure": {"cell": {"a": 4.126, "b": 5.101, "c": 8.888}, "sites": [["Cr", "2a", 0, 0, 0], ["Cr", "2b", 0.5, 0, 0.3344], ["Co", "2a", 0, 0, 0.5063], ["Co", "4d", 0, 0.2499, 0.2437], ["Co", "4e", 0.5, 0.2433, 0.585], ["Ir", "2b", 0.5, 0, 0.8307]], "relaxed_in": "r²SCAN", "starting_structure": "a calculated one from the Open Quantum Materials Database"}, "ground_state": {"method": "r²SCAN", "program": "dft", "energy_above_hull_meV_per_atom": 111, "magnetic_order": "ferrimagnetic"}, "notes_on_the_results": {"notes": ["The parameters are for atoms at rest. Velocities are for the γ ray of 73 keV. The splitting has the sign of eQVzz, for the ground level's tabulated quadrupole moment Q of +751 mb (Stone, IAEA, INDC(NDS)-0833, 2021).", "At Ir the calculation gives a contact hyperfine field of +56.3 T, counted as positive along the crystal's net spin moment.", "By Löwdin's projections in the DFT code, Ir's d orbitals hold 8.02 electrons, and dxy + dx²−y² − (dxz + dyz)/2 − dz² is −0.01, with z along the axis of Vzz. These counts move charge from anions to cations, so they compare only between sites with like neighbours, and to about 0.03 electron. A positive imbalance makes Vzz more positive, but uneven p orbitals, which aren't counted, often outweigh it.", "The isomer shift is against Ir metal, from the density at the nucleus by a straight line that is fitted to the measured shifts of 7 sites. So few sites make the known error itself unsure, and five of them are complex ions, which we calculated in salts of our own choice."]}, "run_times": {"this_property": ["r²SCAN single point with electric field gradients (8 atoms, 4,352 k-points, spin-polarised): 1.9 min on 16 vCPUs (Intel Xeon).", "r²SCAN single point with electric field gradients on a coarser k-mesh as a check (8 atoms, 2,080 k-points, spin-polarised): 1.8 min on 16 vCPUs (Intel Xeon).", "r²SCAN single point (8 atoms, 1,000 k-points, spin-polarised): 91 s on 16 vCPUs (AMD EPYC).", "Together these used 84 vCPU-minutes."]}}